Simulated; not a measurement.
{"formula": "Y2CoZn16", "space_group": "R3m", "property": "magnetic moments under pressure", "method": {"name": "r²SCAN, from cells of slightly less and more volume with the shape and atoms relaxed, at 0 K", "program": "dft", "known_error": "In our tests of r²SCAN on three strongly magnetic metals, the net moment's fall with pressure was within 12% of the measured one in two of them, but three times too small in YFe₂, and in 29 crystals whose d ln m/d ln V was 1 or more, another meta-GGA found no magnetic order in half, and typically differed by a factor of two in the rest."}, "notes": ["The remaining notes are on the crystal's structure and ground state.", "r²SCAN puts the magnetic metals Cr, Fe and Co too low in energy beside many of their compounds, so one that has been made can seem unstable, most of all where that element is among its competing phases.", "r²SCAN can give a metal moments that are too large, or that the real one lacks, and can choose the wrong order."], "values": {"log_moment_slope_with_log_volume": 0.55, "hydrostatic_bulk_modulus_GPa": 95.6}, "structure": {"cell": {"a": 8.831, "c": 12.926}, "sites": [["Y", "3a", 0, 0, 0], ["Y", "3a", 0, 0, 0.3318], ["Co", "3a", 0, 0, 0.5668], ["Zn", "3a", 0, 0, 0.7625], ["Zn", "9b", 0.1613, 0.8387, 0.4959], ["Zn", "9b", 0.1641, 0.8359, 0.1484], ["Zn", "9b", 0.171, 0.829, 0.8447], ["Zn", "18c", 0.0428, 0.3759, 0.329]], "relaxed_in": "r²SCAN", "starting_structure": "a calculated one from the Alexandria database"}, "ground_state": {"method": "r²SCAN", "program": "dft", "energy_above_hull_meV_per_atom": 26, "magnetic_order": "antiferromagnetic"}, "notes_on_the_results": {"notes": ["With 2% less and more volume (steps of 0.02 in ln V), and the shape and atoms relaxed, in the same magnetic order, the pressure changes by +2.00 and −1.82 GPa, which is a bulk modulus of 95.6 GPa. Each 1% of volume changes a by 0.33% and c by 0.34%.", "The integral of the spin density's size, which is 0.12 μB per atom, changes by −1.18% when squeezed and by +1.04% when stretched, so d ln m/d ln V is 0.55."]}, "run_times": {"this_property": ["r²SCAN relaxation in a fixed cell, 5 runs (38 atoms, 196 k-points, spin-polarised): from 1.9 min (3 steps) to 3.7 min (4 steps) on 16 vCPUs, summing to 13 min."]}}